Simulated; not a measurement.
{"material": "amorphous Sn₆₇Ge₁₈Zn₉Al₆ oxide", "nominal_atomic_percent": {"Al": 2.08, "Ge": 6.25, "O": 65.28, "Sn": 23.26, "Zn": 3.12}, "how_its_cells_were_made": "The learned potential PET-MAD-S 1.6 cooled 6 melts of about 99 atoms (starting temperature 2900 to 3700 K) at 63 to 82 K/ps, with its pressure corrected to DFT's, to 45% of their starting temperature, and then to 300 K in a few ps. VASP, in r²SCAN+rVV10 without spin, then relaxed each glass's atoms and volume at 0 K. Springs kept the hot anions from pairing. So fast a quench leaves more disorder than a real glass has, and the composition may really crystallise or unmix.", "cell": "Number 3 of 6. One cell's values scatter about the glass's.", "atoms_in_the_cell": {"Al": 2, "Ge": 7, "O": 66, "Sn": 23, "Zn": 3}, "structure": {"method": "A learned potential's quench, last relaxed in r²SCAN+rVV10 by our DFT code.", "cubic_cell_side_angstrom": 10.651, "positions_angstrom": {"Al": [[7.0, 9.0, 9.12], [2.72, 4.86, 8.32]], "Ge": [[9.87, 5.55, 1.78], [5.35, 4.25, 6.86], [8.27, 2.85, 6.07], [0.19, 4.25, 9.8], [2.88, 7.9, 2.72], [8.18, 2.75, 0.55], [9.33, 7.14, 9.8]], "O": [[1.94, 1.2, 8.09], [2.73, 6.52, 7.64], [2.04, 0.07, 1.02], [3.84, 3.61, 7.56], [5.93, 6.44, 3.32], [8.05, 1.02, 10.61], [4.19, 3.61, 1.24], [9.16, 7.82, 4.28], [6.24, 9.29, 0.08], [9.84, 10.53, 4.23], [10.19, 10.08, 1.64], [10.34, 7.36, 6.73], [9.36, 2.08, 1.91], [2.86, 3.98, 3.36], [10.24, 10.48, 7.2], [4.95, 0.65, 1.49], [5.55, 9.31, 4.81], [1.12, 4.21, 8.37], [9.31, 2.21, 7.6], [3.0, 8.86, 6.65], [4.57, 1.09, 4.08], [5.46, 3.9, 3.72], [6.55, 3.0, 6.74], [0.21, 7.9, 9.46], [2.94, 9.61, 3.5], [6.18, 5.49, 0.92], [1.11, 1.66, 2.9], [8.85, 5.58, 3.37], [8.71, 9.27, 10.02], [3.4, 6.24, 2.02], [7.4, 0.23, 2.8], [4.93, 7.24, 9.76], [9.26, 7.05, 0.96], [4.68, 5.48, 5.84], [7.78, 1.1, 5.58], [3.06, 7.08, 4.35], [8.59, 4.45, 1.23], [0.92, 8.69, 4.84], [7.34, 10.55, 8.24], [0.68, 5.5, 0.39], [0.71, 5.55, 5.1], [1.3, 8.25, 2.05], [7.12, 8.39, 2.25], [7.22, 3.49, 9.85], [9.81, 2.84, 10.2], [4.86, 2.27, 9.7], [0.52, 4.56, 2.55], [6.74, 2.83, 1.76], [8.83, 4.49, 6.59], [1.8, 3.08, 5.95], [4.33, 8.61, 1.82], [9.5, 5.41, 9.28], [5.76, 8.63, 7.7], [7.88, 3.24, 4.24], [10.04, 2.44, 5.08], [7.78, 7.34, 8.92], [0.18, 0.37, 9.94], [7.34, 6.41, 5.67], [4.71, 0.66, 6.66], [7.82, 9.02, 5.98], [3.4, 4.96, 9.94], [4.19, 10.35, 9.07], [2.67, 8.66, 10.16], [6.01, 5.16, 8.25], [1.7, 0.49, 5.24], [1.56, 3.08, 0.23]], "Sn": [[5.73, 7.42, 0.94], [4.2, 5.44, 3.91], [9.39, 6.04, 5.38], [9.14, 0.58, 8.87], [9.81, 9.14, 5.75], [8.09, 9.94, 1.17], [5.31, 4.16, 10.2], [2.42, 4.61, 1.22], [0.65, 1.6, 6.65], [7.14, 4.61, 2.77], [1.7, 7.22, 5.99], [8.7, 1.45, 3.71], [3.81, 1.58, 8.26], [3.88, 10.14, 0.36], [0.47, 1.57, 0.94], [0.8, 9.18, 0.18], [3.8, 8.28, 8.46], [3.52, 10.37, 5.3], [4.83, 2.34, 2.58], [7.12, 7.88, 4.28], [0.99, 10.26, 3.38], [1.05, 3.55, 4.22], [6.5, 10.4, 6.43]], "Zn": [[6.6, 6.87, 7.38], [5.53, 10.22, 3.04], [8.03, 4.48, 8.43]]}}, "density": {"method": "The volume that VASP's r²SCAN+rVV10 gave after the learned potential's quench.", "known_error": "It was 4% from the measured density (root mean square) in 45 oxide glasses and dense films.", "g_per_cm3": 6.25}, "thermal_conductivity": {"method": "Calculated by the harmonic theory of Allen and Feldman, in r²SCAN+rVV10 without spin, by our plane-wave PAW DFT code. That relaxed the cell's atoms again at its volume, to 0.003 eV/Å, and found its force constants by perturbation theory, at 500 eV and Γ. They were interpolated to 4×4×4 wavevectors, with the long-ranged forces of the Born charges. A mode's diffusivity sums its couplings to the others by the heat flux, and we gave that sum's delta function a Gaussian's standard deviation of 1.2 meV, which is four spacings of the lower half of the modes. The modes have Bose–Einstein statistics, and the structure is frozen at every temperature. Anharmonicity, the long free paths of sound waves, any electrons' heat and a film's interfaces are left out.", "known_error": "It usually reads low, and it failed its check on films. For about 55 bulk oxide glasses at room temperature, it gave a median 0.8 of the measured value, and 0.65 to 1.1 for eight in ten. About a quarter of those were measured as diffusivities, which we multiplied by our own heat capacities. For 19 oxide and nitride films the median was 0.8 too, but that range was 0.5 to 1.6, and it predicted the changes between one laboratory's films no better than assuming none. In–Zn and In–Ga–Zn oxides read 0.45 to 0.75, and no oxide of Hf or Zr could be checked. Other temperatures are nearly unchecked, and the cold values can be much lower still, as Si₃N₄'s was at 100 K.", "at_300_k_w_per_m_k": 0.842, "along_x_y_and_z_at_300_k_w_per_m_k": [0.865, 0.822, 0.839], "by_temperature_w_per_m_k": {"100 K": 0.436, "150 K": 0.593, "200 K": 0.705, "250 K": 0.785, "300 K": 0.842, "400 K": 0.913, "500 K": 0.953, "600 K": 0.976}}, "dielectric_response": {"method": "Perturbation theory in r²SCAN+rVV10 by our DFT code, on a shifted 2×2×2 mesh, with the ions' part from the harmonic modes at Γ. One soft mode can dominate that part in a cell.", "known_error": "These weren't themselves checked against measurements. In 356 oxide cells both constants were a median 2% above those of a method in VASP, whose static constant erred by about 25% against measured oxides. That one was 1.6 to 1.8 times too high for five of nine films with much La or Zr, and only 0.4 to 0.6 of the four highest measured constants, those of Nb₂O₅, SrTa₂O₆, LaLuO₃ and a bismuth borate.", "electronic_dielectric_constant": 4.2, "static_dielectric_constant": 14.8, "mean_born_charges_e": {"Al": 2.94, "Ge": 3.79, "O": -2.05, "Sn": 4.17, "Zn": 2.26}}, "run_times": ["r²SCAN+rVV10 relaxation, perturbation theory with a field and Allen–Feldman sums in our DFT code (101 atoms): 639 s on 16 vCPUs (AMD EPYC)."]}